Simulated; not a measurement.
{"formula": "Co2Al9", "space_group": "P2_1/c", "property": "electron–phonon coupling and superconductivity", "method": {"name": "Harmonic phonons and their coupling to the electrons by linear response in r²SCAN, without spin–orbit coupling, and then the isotropic Eliashberg equations, with an assumed μ* of 0.13, the conventional value (arXiv:cond-mat/9604124), which we take at the phonons' root mean square energy", "program": "dft", "known_error": "In our tests on 39 superconductors it gave 0.3 to 5.5 times the measured transition temperature, and typically 1.3 times, on 20 its λ was typically 1.5 times the value inferred from experiment, and a few metals that hardly superconduct, or don't, got transitions of up to 12 K."}, "notes": ["The mesh of phonons stands for a supercell 12 Å wide. The electrons' smearing of 0.4 eV, with which the phonons were calculated, can hide a weak charge-density wave. For the sums over the Fermi surface, the phonons and their coupling were interpolated onto a much denser mesh.", "A transition temperature of zero means that none was found down to 0.1 K."], "caution": "Some of these results are doubtful; see the notes after them.", "structure": {"cell": {"a": 6.144, "b": 6.234, "c": 8.473, "beta": 95.11}, "sites": [["Co", "4e", 0.2636, 0.1179, 0.8335], ["Al", "2a", 0, 0, 0], ["Al", "4e", 0.0874, 0.71, 0.2296], ["Al", "4e", 0.216, 0.1141, 0.5435], ["Al", "4e", 0.3905, 0.6915, 0.4972], ["Al", "4e", 0.4068, 0.0362, 0.267]], "relaxed_in": "r²SCAN", "starting_structure": "a calculated one from the Materials Project"}, "values": {"electron_phonon_coupling_lambda": 0.27, "lambda_by_the_element_that_moves": {"Co": 0.05, "Al": 0.22}, "three_lowest_branches_share_of_lambda_percent": 8, "most_strongly_coupled_share_of_the_zone_that_gives_half_of_lambda_percent": 45, "superconducting_temperature_K": 0.0, "superconducting_temperature_at_other_mu_star_K": {"0.10": 0, "0.16": 0}, "superconducting_temperature_anisotropic_K": 0.0, "sommerfeld_coefficient_with_phonon_enhancement_mJ_per_K2_per_mol_of_formula_units": 8.1, "states_of_both_spins_at_fermi_level_per_eV_per_atom": 0.25, "plasma_energy_eV": 3.2, "root_mean_square_fermi_speed_1e6_m_per_s": 0.48, "coupling_weighted_logarithmic_mean_phonon_energy_meV": 26, "coupling_weighted_root_mean_square_phonon_energy_meV": 30, "lambda_times_mean_square_phonon_energy_meV2": 250, "phonon_energy_below_which_half_of_lambda_lies_meV": 28, "highest_phonon_energy_meV": 57}, "ground_state": {"method": "r²SCAN", "program": "dft", "energy_above_hull_meV_per_atom": 0, "magnetic_order": "none"}, "notes_on_the_results": {"notes": ["With an eighth of the points on the mesh for the Fermi surface, λ comes out 1% lower. The full mesh's density of states is within 3% of the converged one. The phonons' own mesh wasn't refined. At q = (0, 0, 0.5), q = (0, 0.5, 0), q = (0.5, 0, 0) and q = (0.5, 0.5, −0.5) in the reciprocal axes of the cell that is given, where a distortion would double the primitive cell, the phonons are merely interpolated, so an instability there could be missed."]}, "run_times": {"this_property": ["r²SCAN single point (22 atoms, 36 k-points): 11 s on 4 vCPUs (AMD EPYC).", "r²SCAN single point (22 atoms, 280 k-points): 15 s on 16 vCPUs (AMD EPYC).", "r²SCAN relaxation (22 atoms, 120 k-points, 2 steps): 9 s on 16 vCPUs (AMD EPYC).", "r²SCAN DFPT electron–phonon coupling with its ground state, Boltzmann resistivity and Eliashberg equations (22 atoms, 108 k-points, 4-point q-mesh, 2,048-point fine k- and q-mesh): 62 min on 60 vCPUs (AMD EPYC).", "Together these used 62 vCPU-hours."]}}